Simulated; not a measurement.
{"formula": "Tl", "space_group": "P6_3/mmc", "property": "sound speeds, the Debye temperature, and rough estimates of the thermal conductivity", "method": {"name": "Christoffel's equation for sound, starting from the crystal as relaxed in rev-vdW-DF2", "program": "VASP 6.6.1", "run_in": "rev-vdW-DF2", "by_quantity": ["Debye temperature, longitudinal speed of sound, transverse speed of sound: rev-vdW-DF2, from the elastic constants"], "in_general": "The elastic constants, from strained cells in the ground state's own method, give the speeds and the Debye temperature. Cahill's model gives the conductivity of a glass, and Slack's formula a rough one for the crystal, with no scattering calculated and the anharmonicity guessed from Poisson's ratio. In our test on 51 measured crystals, with r²SCAN's elastic constants, Slack's was typically off by a factor of 2.6, either way. The ground state's own program gives the stresses. Our own scripts fit the elastic constants to them, and apply the published formulas."}, "structure": {"cell": {"a": 3.529, "c": 5.575}, "sites": [["Tl", "2c", "1/3", "2/3", 0.25]], "relaxed_in": "rev-vdW-DF2", "starting_structure": "a measured one from the Crystallography Open Database"}, "values": {"longitudinal_sound_speed_of_a_polycrystal_in_km/s": 1.89, "shear_sound_speed_of_a_polycrystal_in_km/s": 0.77, "Debye_mean_of_the_sound_speeds_in_km/s": 0.85, "highest_sound_speed_in_any_direction_in_km/s": 2.16, "lowest_sound_speed_in_any_direction_in_km/s": 0.6, "acoustic_impedance_of_a_polycrystal_in_MRayl": 21.3, "Debye_temperature_from_the_elastic_constants_in_K": 81, "least_lattice_thermal_conductivity_at_300_K_by_Cahill's_model_in_W/(m_K)": 0.19, "lattice_thermal_conductivity_at_300_K_by_Slack's_formula_in_W/(m_K)": null}, "notes_on_the_results": {"notes": ["Sound, from the elastic constants by VASP's rev-vdW-DF2: in a polycrystal 1.89 km/s lengthwise and 0.77 in shear, from a bulk modulus of 31.3 GPa, a shear modulus of 6.6 GPa and a density of 11.29 g/cm³. Its acoustic impedance is 21.3 MRayl.", "The three waves' speeds in km/s are 1.82, 0.84 and 0.60 along a; 2.16, 0.84 and 0.84 along c. Over all directions they range from 0.60 to 2.16.", "Debye temperature: 81 K, from a mean speed of 0.85 km/s, which is over the single crystal's directions and weights the slowest waves most.", "Cahill's model gives 0.19 W/(m K) at 300 K for the conductivity that its lattice would have as a glass, which is roughly the least that it could have.", "In rev-vdW-DF2 it is a metal, whose electrons carry and scatter heat, so Slack's estimate is left out."]}, "run_times": {"this_calculation": ["The learned potential PET-OMat, finite-difference Hessian to precondition DFT's relaxation, 4 runs (2 atoms): 1 to 13 s each on 4 vCPUs (AMD EPYC), summing to 26 s.", "VASP, rev-vdW-DF2 relaxation in a fixed cell for the elastic constants, 4 runs (2 atoms, 7,935 k-points): from 69 s (1 step) to 9.7 min (3 steps) on 16 vCPUs (AMD EPYC), summing to 21 min.", "Together these used 5.6 vCPU-hours."]}}